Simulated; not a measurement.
{"formula": "LiCoAsO4", "space_group": "Pnma", "property": "band gap and magnetic moments under pressure", "method": {"name": "r²SCAN+U (U = 2.3 eV on Co), from cells of slightly less and more volume with the shape and atoms relaxed, at 0 K", "program": "dft", "known_error": "In our tests of r²SCAN on nine mostly stiff crystals without moments, the gap's dE/d ln V was on average 1.0 eV from the measured one and its dE/dP 7 meV per GPa, though a soft crystal's error per GPa can be many times that, and those tests say nothing of a magnet's slopes."}, "notes": ["The remaining notes are on the crystal's structure and ground state.", "In our tests on oxides, the gap in r²SCAN with a U missed measured ones by 0.5 eV on average, and was about as often too wide as too narrow.", "r²SCAN+U can choose the wrong magnetic order, or give one to a crystal that really has none."], "caution": "Some of these results are doubtful; see the notes after them.", "values": {"gap_slope_with_pressure_meV_per_GPa": -10.6, "gap_slope_with_log_volume_eV": 0.99, "least_direct_gap_slope_with_log_volume_eV": 0.99, "log_moment_slope_with_log_volume": 0.04, "hydrostatic_bulk_modulus_GPa": 93.1}, "structure": {"cell": {"a": 10.439, "b": 5.99, "c": 4.89}, "sites": [["Li", "4a", 0, 0, 0], ["Co", "4c", 0.2224, 0.25, 0.4888], ["As", "4c", 0.4053, 0.25, 0.932], ["O", "4c", 0.0534, 0.25, 0.71], ["O", "4c", 0.4044, 0.25, 0.2741], ["O", "8d", 0.1701, 0.5312, 0.2752]], "relaxed_in": "r²SCAN+U (U = 2.3 eV on Co)", "starting_structure": "a calculated one from the Materials Project"}, "ground_state": {"method": "r²SCAN+U", "program": "dft", "energy_above_hull_meV_per_atom": 6, "band_gap_eV": 2.99, "magnetic_order": "antiferromagnetic"}, "notes_on_the_results": {"notes": ["With 2% less and more volume (steps of 0.02 in ln V), and the shape and atoms relaxed, in the same magnetic order, the pressure changes by +1.94 and −1.78 GPa, which is a bulk modulus of 93.1 GPa. Each 1% of volume changes a by 0.38%, b by 0.33% and c by 0.29%.", "The r²SCAN+U gap changes by −20 meV when squeezed and by +19 meV when stretched, so dE/d ln V is 0.99 eV and dE/dP is −10.6 meV per GPa.", "The gap stays direct, so the least direct gap has nearly the same slope.", "The integral of the spin density's size, which is 0.42 μB per atom, changes by −0.09% when squeezed and by +0.08% when stretched, so d ln m/d ln V is 0.04.", "A slope of under 1 eV in the volume is within the method's error, so even its sign is unsure."]}, "run_times": {"this_property": ["r²SCAN+U relaxation in a fixed cell, 6 runs (28 atoms, 120 k-points, spin-polarised): from 59 s (2 steps) to 2.0 min (5 steps) on 16 vCPUs (AMD EPYC), summing to 9.1 min.", "r²SCAN+U single point with band energies, 3 runs (28 atoms, 120 k-points, spin-polarised): from 28 s to 44 s (both of those: bands at 50 k-points) on 16 vCPUs (AMD EPYC), summing to 1.8 min.", "Together these used 2.9 vCPU-hours."]}}